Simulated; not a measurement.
{"formula": "C14H24LiP", "space_group": "P-1", "property": "refractive index and optical absorption", "method": {"name": "r²SCAN+rVV10 by independent particles, moved to HSE06's gap, without excitons, local fields, phonons or spin–orbit coupling", "program": "dft", "known_error": "In our tests on three crystals of molecules or rare-gas atoms the refractive index was 6 to 9% too high, partly because their relaxed cells are denser than the measured ones."}, "notes": ["The onsets rest on HSE06's gap, which is too narrow in such crystals, and leave out excitons, which lower a real edge and so take back much of that error, or reverse it. In our two tests, that gap lay 0.3 and 0.4 eV above the measured edge of absorption.", "The remaining notes are on the crystal's structure and ground state.", "In a crystal of molecules, the gap in r²SCAN+rVV10 was typically 35 to 45% narrower than by G₀W₀ in our tests."], "values": {"refractive_index_at_long_wavelengths": 1.68, "electronic_permittivity": 2.81, "refractive_index_at_589_nm": 1.7, "refractive_index_at_589_nm_by_polarisation": {"at 47° from a": 1.65, "at 45° from b": 1.72, "at 51° from b": 1.74}, "birefringence_at_long_wavelengths": 0.079, "birefringence_at_589_nm": 0.088, "abbe_number": 39, "onset_of_direct_absorption_at_1_per_μm_eV": 5.48, "onset_above_band_gap_eV": 0.16, "onset_of_direct_absorption_at_10_per_μm_eV": 5.85, "direct_absorption_at_589_nm_per_μm": 0, "efficiency_of_an_ideal_solar_cell_0.5_μm_thick_by_direct_absorption_percent": 0.0}, "structure": {"cell": {"a": 7.936, "b": 8.908, "c": 10.382, "alpha": 88.45, "beta": 76.86, "gamma": 70.97}, "sites": [["Li", "2i", 0.1152, 0.3853, 0.1316], ["C", "2i", 0.037, 0.3303, 0.3437], ["C", "2i", 0.0234, 0.7596, 0.7352], ["C", "2i", 0.0392, 0.202, 0.8651], ["C", "2i", 0.0545, 0.5077, 0.6683], ["C", "2i", 0.1519, 0.653, 0.7961], ["C", "2i", 0.171, 0.4951, 0.7569], ["C", "2i", 0.2454, 0.1485, 0.8032], ["C", "2i", 0.2801, 0.0744, 0.6644], ["C", "2i", 0.3053, 0.8669, 0.3024], ["C", "2i", 0.3386, 0.3577, 0.9678], ["C", "2i", 0.3418, 0.0212, 0.8892], ["C", "2i", 0.3828, 0.5738, 0.2898], ["C", "2i", 0.4501, 0.7097, 0.319], ["C", "2i", 0.4743, 0.6992, 0.4613], ["P", "2i", 0.3269, 0.3232, 0.8068], ["H", "2i", 0.0022, 0.9039, 0.1152], ["H", "2i", 0.0225, 0.1123, 0.2527], ["H", "2i", 0.0045, 0.2692, 0.959], ["H", "2i", 0.0405, 0.7258, 0.2006], ["H", "2i", 0.0371, 0.4105, 0.619], ["H", "2i", 0.1389, 0.2833, 0.4012], ["H", "2i", 0.1729, 0.8698, 0.3652], ["H", "2i", 0.2179, 0.1599, 0.5974], ["H", "2i", 0.2243, 0.6842, 0.8619], ["H", "2i", 0.2203, 0.979, 0.6721], ["H", "2i", 0.2589, 0.5815, 0.3653], ["H", "2i", 0.2924, 0.9202, 0.8876], ["H", "2i", 0.2902, 0.8788, 0.2002], ["H", "2i", 0.3095, 0.0661, 0.9917], ["H", "2i", 0.3344, 0.9706, 0.3324], ["H", "2i", 0.3621, 0.4716, 0.9731], ["H", "2i", 0.3504, 0.5819, 0.1926], ["H", "2i", 0.3462, 0.6983, 0.5282], ["H", "2i", 0.4257, 0.0215, 0.6199], ["H", "2i", 0.4177, 0.4095, 0.5273], ["H", "2i", 0.4539, 0.2646, 0.9935], ["H", "2i", 0.4903, 0.9772, 0.853], ["H", "2i", 0.4836, 0.4573, 0.294], ["H", "2i", 0.4928, 0.2006, 0.5067]], "relaxed_in": "r²SCAN+rVV10", "starting_structure": "a measured one from the Crystallography Open Database"}, "ground_state": {"method": "r²SCAN+rVV10", "program": "dft", "energy_above_hull_meV_per_atom": 101, "magnetic_order": "none"}, "notes_on_the_results": {"notes": ["Every transition is moved up by 0.88 eV, which makes the least direct gap 5.36 eV, as in HSE06. The band gap in HSE06 is 5.32 eV, and without phonons nothing is absorbed between the two.", "The transition across r²SCAN+rVV10's least direct gap, at Γ, is weak: its Kane energy 2|p|²/m is 0.08 eV, as a mean over polarisations. The first transition at that point whose mean Kane energy is 1 eV or more lies 0.88 eV higher.", "Some polarisation reaches 1 per μm at 5.40 eV, and at 5.77 eV all of them do, a spread of 0.37 eV. The first polarisation lies at 24° from a and the last at 42° from b, 88° apart.", "Up to 12 eV, the mean ε₂, smoothed by 0.1 eV, has peaks of 3.2 at 6.2 eV and 2.1 at 6.8 eV."]}, "run_times": {"this_property": ["HSE06 single point with band energies (80 atoms, 12 k-points, bands at 6 k-points): 45 s on 32 vCPUs (Intel Xeon).", "r²SCAN+rVV10 single point with independent-particle optics (80 atoms, 36 k-points, 264 bands, k·p interpolation between the k-points): 46 s on 16 vCPUs (AMD EPYC).", "r²SCAN+rVV10 single point with independent-particle optics (80 atoms, 36 k-points, 1 k-point for the optics, 115 empty bands): 51 s on 16 vCPUs (Intel Xeon).", "Together these used 50 vCPU-minutes."]}}